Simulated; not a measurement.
{"formula": "Y2TaNi9", "space_group": "P4/mmm", "property": "electric field gradients and quadrupole couplings", "method": {"name": "r²SCAN", "program": "our DFT code", "known_error": "In our tests on 74 crystals, 83 quadrupole couplings of various elements lay typically 10% from the measured ones, and within 25% four times in five, though small ones can be far off."}, "notes": ["The gradients are for atoms at rest. Vzz is the tensor's principal value of largest size. A coupling is the size of eQVzz/h, for the isotope's tabulated quadrupole moment Q (Stone, IAEA, INDC(NDS)-0833, 2021). A site's number counts its element's sites in the structure's order.", "Spin–orbit coupling is left out, which can move the gradients at and beside Ta. In our tests it moved some heavy elements' by next to nothing, and Bi's in Bi₂Se₃ by over half.", "The gradient at Ni1, Ni2, Ni3 and Ni4 is less sure than the known error says. In our repeats of gradients over 0.3 × 10²¹ V/m² that passed our other checks, our DFT code's and VASP's sizes differed by over a quarter at 17 of 48 sites of Ni and 12 of 44 of Ir, against 4% of all others."], "caution": "Some of these results are doubtful; see the notes after them.", "values": {"sites": {"Y": {"Vzz_1e21_V_per_m2": -0.74, "asymmetry": 0.0}, "Ta": {"Vzz_1e21_V_per_m2": -3.31, "asymmetry": 0.0, "isotope": "181Ta", "quadrupole_coupling_size_MHz": 254, "highest_NQR_line_MHz": 54.4}, "Ni1": {"Vzz_1e21_V_per_m2": -3.73, "asymmetry": 0.0, "Vzz_axis": "along c", "isotope": "61Ni", "quadrupole_coupling_size_MHz": 14.6, "highest_NQR_line_MHz": 7.31}, "Ni2": {"Vzz_1e21_V_per_m2": -3.41, "asymmetry": 0.2, "Vzz_axis": "at right angles to c", "isotope": "61Ni", "quadrupole_coupling_size_MHz": 13.4, "highest_NQR_line_MHz": 6.73}, "Ni3": {"Vzz_1e21_V_per_m2": -4.08, "asymmetry": 0.0, "Vzz_axis": "along c", "isotope": "61Ni", "quadrupole_coupling_size_MHz": 16.0, "highest_NQR_line_MHz": 8.0}, "Ni4": {"Vzz_1e21_V_per_m2": -3.6, "asymmetry": 0.31, "Vzz_axis": "at right angles to c", "isotope": "61Ni", "quadrupole_coupling_size_MHz": 14.1, "highest_NQR_line_MHz": 7.17}}}, "structure": {"cell": {"a": 3.748, "c": 11.328}, "sites": [["Y", "2g", 0, 0, 0.3302], ["Ta", "1a", 0, 0, 0], ["Ni", "1c", 0.5, 0.5, 0], ["Ni", "2e", 0, 0.5, 0.5], ["Ni", "2h", 0.5, 0.5, 0.3222], ["Ni", "4i", 0, 0.5, 0.1503]], "relaxed_in": "r²SCAN", "starting_structure": "a guess, made by putting other elements into a known structure and scaling its cell"}, "ground_state": {"method": "r²SCAN", "program": "our DFT code", "energy_above_hull_meV_per_atom": 116, "magnetic_order": "none"}, "notes_on_the_results": {"notes": ["By Löwdin's projections, Ni1's d orbitals hold 8.84 electrons, and dxy + dx²−y² − (dxz + dyz)/2 − dz² is −0.10, with z along the axis of Vzz; Ni3's d orbitals hold 8.93 electrons, and dxy + dx²−y² − (dxz + dyz)/2 − dz² is +0.03, with z along the axis of Vzz; Ni4's d orbitals hold 8.86 electrons, and dxy + dx²−y² − (dxz + dyz)/2 − dz² is −0.04, with z along the axis of Vzz. These counts move charge from anions to cations, so they compare only between sites with like neighbours, and to about 0.03 electron. A positive imbalance makes Vzz more positive, but uneven p orbitals, which aren't counted, often outweigh it.", "At Y and Ta, a coarser mesh of k-points may change the gradient by up to a quarter, or by 0.04 × 10²¹ V/m² where it is small."]}, "run_times": {"this_property": ["Our DFT code, r²SCAN single point with electric field gradients (12 atoms, 1,152 k-points): 20 s on 16 vCPUs (AMD EPYC).", "Our DFT code, r²SCAN single point with electric field gradients (12 atoms, 588 k-points): 36 s on 4 vCPUs (AMD EPYC).", "Our DFT code, r²SCAN single point (12 atoms, 588 k-points): 48 s on 4 vCPUs (AMD EPYC).", "Together these used 11 vCPU-minutes."]}}